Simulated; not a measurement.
{"formula": "YNi4Rh", "space_group": "F-43m", "property": "magnetocrystalline anisotropy and orbital moments", "method": {"name": "r²SCAN with spin–orbit coupling, by second variation with a local stand-in for r²SCAN's exchange–correlation kernel in the spins' response", "program": "dft", "known_error": "We haven't tested its orbital moments against measurements."}, "notes": ["Orbital moments are means over a site's atoms, within atomic spheres, in second variation, and positive where parallel to the atom's spin.", "The finest k-mesh has 512 points, with 56 empty bands and a smearing of 0.1 eV.", "The remaining notes are on the crystal's structure and ground state.", "r²SCAN can give a metal moments that are too large, or that the real one lacks, and can choose the wrong order."], "caution": "The crystal's structure or ground state is in some doubt; see the notes after the results.", "values": {"anisotropy_constant_MJ_per_m3": null, "spin_magnetisation_T": 0.39, "orbital_moments_μB": {"spins along a": {"Y": -0.003, "Ni": 0.043, "Rh": 0.077}}}, "structure": {"cell": {"a": 6.851}, "sites": [["Y", "4a", 0, 0, 0], ["Ni", "16e", 0.6232, 0.6232, 0.6232], ["Rh", "4c", 0.25, 0.25, 0.25]], "relaxed_in": "r²SCAN", "starting_structure": "a calculated one from the Alexandria database"}, "ground_state": {"method": "r²SCAN", "program": "dft", "energy_above_hull_meV_per_atom": 108, "magnetic_order": "ferromagnetic"}, "notes_on_the_results": {"notes": ["Spin–orbit coupling is added to the collinear state by second variation. In r²SCAN the spin moments within atomic spheres are Y −0.09, Ni 0.63, Rh 0.63 μB.", "The crystal and its order are cubic, so to second order in the coupling no direction is favoured. The fourth-order constant that is left isn't calculated. In a metal it is usually some hundredths of a MJ/m³, but can be much more where an atom has a large orbital moment.", "The remaining notes are on the crystal's structure and ground state.", "Another structure of this formula, one built by analogy with a form of LaNi₄Rh, in space group Cmmm, lies 98 meV per atom below the crystal.", "The ground state leaves out spin–orbit coupling, which is strong on Rh, and can change or remove the moments, and with them the order and any gap."]}, "run_times": {"this_property": ["r²SCAN single point with force-theorem magnetic anisotropy (6 atoms, 8×8×8 k-mesh, spin-polarised): 67 s on 4 vCPUs (Intel Xeon)."]}}